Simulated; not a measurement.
{"formula": "Cr", "space_group": "Im-3m", "property": "the thermal expansion, the Grüneisen parameter, and the volume and bulk modulus when warm", "method": {"name": "quasi-harmonic phonons, starting from the crystal as relaxed in r²SCAN", "program": "The DFT code; the learned potential PET-OMat", "settings": {"functional": "r2SCAN", "axes": false}, "run_in": "r²SCAN", "by_quantity": ["bulk modulus: r²SCAN, Reuss's bound at 300 K", "Grüneisen parameter, linear thermal expansion: r²SCAN, quasi-harmonic to first order, at 300 K", "heat capacity: r²SCAN, quasi-harmonic to first order, at constant pressure, with the electrons' part, if any, at 300 K", "mean linear thermal expansion: r²SCAN, quasi-harmonic to first order"], "in_general": "Phonons at a few wavevectors are calculated with the crystal pulled and pushed, after relaxing it in the chosen functional. Grüneisen's relation gives the expansion, at the volume of 0 K. Further anharmonicity and magnetic disorder are left out. For 50 simple crystals at 300 K, PBEsol and r²SCAN were typically 5–10% off measurement, and one time in ten a quarter off (Adachi, 2009; Corruccini and Gniewek, 1961; others). The DFT code gives the forces and stresses. Our own scripts take the compliance and the phonons by finite differences, and sum over the modes. Learned potentials, on structures that they relaxed, usually guide the choice of wavevectors and swelling.", "caveats": ["Learned potentials only chose its wavevectors and screened its stability.", "Here the full approximation takes each frequency as a straight line in the strain. In our test on seven cubic crystals, a fifth to a third of its rise over the first-order value came from that simplification.", "This first-order formula was chosen here over the full quasi-harmonic one because it matched measured expansions better, and this crystal may have been among those compared."]}, "caution": "Some of these results are doubtful; see the notes after them.", "structure": {"cell": {"a": 2.961}, "sites": [["Cr", "2a", 0, 0, 0]], "relaxed_in": "r²SCAN", "starting_structure": "a measured one from the Crystallography Open Database"}, "values": {"mean_linear_thermal_expansion_at_300_K_by_r²SCAN_in_10⁻⁶/K": 12.2, "mean_linear_thermal_expansion_from_300_to_1000_K_by_r²SCAN_in_10⁻⁶/K": 13.1, "mean_Grüneisen_parameter_at_300_K_by_r²SCAN": 1.31, "thermal_pressure_coefficient_at_300_K_by_r²SCAN_in_MPa/K": 3.74, "Reuss_bulk_modulus_at_300_K_by_r²SCAN_in_GPa": "99.2 (and 104.9 at 0 K without vibrations)", "heat_capacity_at_constant_pressure_at_300_K_by_r²SCAN_in_J/(K·mol_of_atoms)": 22.8, "volume_at_300_K_with_vibrations_by_r²SCAN_in_Å³_per_atom": "13.16 (and 12.99 without them)", "mean_linear_thermal_expansion_at_300_K_in_the_full_quasi-harmonic_approximation_by_r²SCAN_in_10⁻⁶/K": 12.9, "share_of_the_positive_part_of_the_expansion_at_300_K_that_modes_with_a_negative_Grüneisen_parameter_cancel_by_r²SCAN_in_%": 0}, "notes_on_the_results": {"notes": ["Thermal expansion, quasi-harmonic to first order, in the DFT code with r²SCAN. The phonons are frozen waves at 14 special wavevectors, in supercells of up to 12 atoms, with the crystal pulled and pushed by up to 0.8%. As a check, a set that samples the zone more coarsely (6 special wavevectors, in supercells of up to 8 atoms) gives a mean coefficient of 12.2 × 10⁻⁶/K and a mean Grüneisen parameter of 1.30. Both sets were chosen by the learned potential PET-OMat, which gives 7.9 × 10⁻⁶/K for the mean coefficient, on a structure that the potential relaxed and DFT didn't.", "At 300 K the mean linear coefficient is 12.2 × 10⁻⁶/K. The mean coefficient is 5.7 at 100 K, 10.7 at 200 K, 12.8 at 400 K, 13.1 at 500 K, 13.3 at 700 K, 13.3 at 1000 K and 13.2 at 1300 K, and averages 13.1 from 300 to 1000 K. The modes and the stiffness are kept as at 0 K, so a real crystal's coefficient usually rises further when hot.", "At 300 K the coefficient is the mean Grüneisen parameter, 1.31, times the heat capacity, 2.86 J/(K cm³), over three times the bulk modulus, 101.9 GPa by Reuss's bound, all at the volume that zero-point motion gives at 0 K. The first two multiply to the thermal pressure coefficient, by which the pressure rises at fixed volume: 3.74 MPa/K. The full quasi-harmonic approximation, which lets the crystal soften as it swells, gives 12.9 × 10⁻⁶/K, which is no surer. Here the full approximation takes each frequency as a straight line in the strain. In our test on seven cubic crystals, a fifth to a third of its rise over the first-order value came from that simplification.", "The lowest third of the modes, at 186 cm⁻¹ on average, have a Grüneisen parameter of 1.14, and add 3.7 × 10⁻⁶/K to the mean coefficient. For the middle third (239 cm⁻¹) those are 1.37 and 4.2, and for the highest (279 cm⁻¹) 1.48 and 4.4. In the coarser set of wavevectors the parameters differ from these by up to 0.02, and the frequencies by up to 1%. The electrons add −0.1 × 10⁻⁶/K to the mean coefficient. No mode at these wavevectors has a negative Grüneisen parameter.", "Zero-point motion changes the static crystal's volume by +0.71%, and warming to 300 K by a further +0.66%, which makes 13.16 Å³ per atom. That takes the bulk modulus from the static crystal's 104.9 GPa to 99.2. The heat capacity at 300 K is 22.5 J/(K·mol of atoms) at constant volume, and 22.8 at constant pressure. Of each, 0.1 is the electrons'.", "The calculated modes' frequencies follow, in cm⁻¹ at the volume of 0 K, with each one's Grüneisen parameter under an even pressure in brackets. At q = (1/6, 0, 0), which stands for 2.8% of the zone: 2 × 76 (0.66), 120 (1.35). At q = (1/3, 1/6, 0), which stands for 11.1% of the zone: 159 (0.82), 170 (1.31), 231 (1.58). At q = (1/2, 1/3, 0), which stands for 11.1% of the zone: 212 (0.93), 230 (1.57), 293 (1.49). At q = (1/2, 1/6, 1/6), which stands for 11.1% of the zone: 215 (1.23), 226 (1.20), 277 (1.59). At q = (2/3, 1/3, 1/6), which stands for 11.1% of the zone: 236 (1.28), 254 (1.44), 288 (1.48). At q = (1/6, 1/6, 1/6), which stands for 3.7% of the zone: 2 × 138 (1.34), 183 (1.38). At q = (1/3, 1/3, 1/6), which stands for 11.1% of the zone: 210 (1.12), 213 (1.50), 269 (1.47). At q = (1/2, 1/2, 1/6), which stands for 5.6% of the zone: 238 (1.15), 245 (1.54), 302 (1.48). At q = (1/2, 1/3, 1/3), which stands for 11.1% of the zone: 253 (1.40), 266 (1.36), 289 (1.46). At q = (1/2, 0, 0), which stands for 2.8% of the zone: 2 × 200 (0.95), 273 (1.73). At q = (2/3, 1/6, 0), which stands for 11.1% of the zone: 226 (1.13), 240 (1.32), 281 (1.58). At q = (5/6, 1/6, 1/6), which stands for 3.7% of the zone: 242 (1.25), 2 × 257 (1.38). At P, which stands for 0.9% of the zone: 3 × 284 (1.39). At q = (5/6, 0, 0), which stands for 2.8% of the zone: 2 × 241 (1.27), 259 (1.33). Here q is in the reciprocal axes of the conventional cell.", "In DFT the crystal is stable at the wavevectors that were calculated, near the volume that zero-point motion gives it, and hasn't been tested elsewhere. The electrons are smeared by 0.25 eV, which can hide an instability that comes from states near the Fermi level. The crystal is stable throughout the zone in the learned potential PET-OMat, on a structure that the potential relaxed and DFT didn't. Left out are defects, melting and other changes of phase, and any anharmonicity beyond the modes' shift with strain. The spins keep their order at 0 K, so what its loss does to the volume, which makes Invar and other magnets shrink, is left out too. In our test the first-order coefficient in plain r²SCAN was 15% too low for Ti, and 11% for Cu."], "on_the_method": {"caveats": ["The crystal is stable throughout the zone in the learned potential PET-OMat, on a structure that the potential relaxed and DFT didn't. Left out are defects, melting and other changes of phase, and any anharmonicity beyond the modes' shift with strain. The spins keep their order at 0 K, so what its loss does to the volume, which makes Invar and other magnets shrink, is left out too. In our test the first-order coefficient in plain r²SCAN was 15% too low for Ti, and 11% for Cu."]}}, "run_times": {"this_calculation": ["The learned potential PET-OMat, relaxation, and quasi-harmonic phonons in supercells (1-atom unit cell): 26 s on 4 vCPUs (AMD EPYC).", "r²SCAN single point, 10 runs (spin-polarised): from 4 s (2 atoms, 8,788 k-points) to 1.9 min (4 atoms, 8×8×8 k-mesh) on 4 vCPUs, summing to 5.6 min.", "r²SCAN single point, 36 runs (spin-polarised): from 27 s (8 atoms, 256 k-points) to 92 s (12 atoms, 200 k-points) on 16 vCPUs, summing to 29 min.", "Together these used 8.2 vCPU-hours."]}}